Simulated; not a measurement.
{"molecule": "TaH2F", "what": "The cross section and rate for the ionisation of fluorodihydridotantalum by electrons, with its polarisability, in the gas", "formula": "H2FTa", "about": "Each species is calculated as one molecule in vacuum, in its lowest form found. Molecules are chosen to fill series, and some have never been made.", "series": ["The ions of MH2F, in the gas", "The ions of TaH2X, in the gas", "The ions of TaHₙF, in the gas", "The ions of TaH₃₋ₙFₙ, in the gas", "The ions of TaH2Fₙ, in the gas"], "method": {"structure": "The lowest form found of the neutral, a triplet, from starts that the learned potential OrbMol-v2 proposed. It was relaxed in ωB97X-D3(BJ), in PySCF.", "cross_section": "The binary-encounter-Bethe (BEB) model of Kim and Rudd (Phys. Rev. A 50, 3954), a formula with no fitted constant, on the binding and kinetic energies of Hartree–Fock orbitals from PySCF 2.15.1. Those are in def2-TZVP. The level with the largest share (100%) of the orbital that ωB97X-D3(BJ)'s ion lacks is moved to ωB97M-V's vertical ionisation energy, as is any that lies above that, and the others keep Hartree–Fock's energies, which are often too deep. The rates depend strongly on those levels, so they're rougher than the peak. It's the total over all the ions that a collision gives, but leaves out excitation followed by autoionisation. Orbitals of like energies are listed together. Atoms beyond Ne have that basis uncontracted, and SBKJC core potentials, after Huo and Kim (Chem. Phys. Lett. 319, 576). Ionisation from those cores is left out.", "on_G₀W₀'s_levels": "The same sum, on ωB97X-D3(BJ)'s orbitals in that basis, with their binding energies from PySCF's G₀W₀ (density-fitted, by analytic continuation), and with no level moved. Each estimates a band of the photoelectron spectrum, without spin–orbit coupling, though beyond about 20 eV a real band often breaks up into satellites. Levels that DFT puts deeper than 40 eV only keep DFT's energies, and are marked so. A level's make-up is Löwdin's, in the free atoms' orbitals. Each spin has levels of its own, which only roughly stand for the ion's multiplets.", "dipole_and_polarisability": "ωB97M-V without its VV10 term, in PySCF, with all electrons in x2c-TZVPPall and diffuse functions. The polarisability is the electronic part alone, from the dipole in small static fields."}, "checks_against_measurements": ["On 1 measured peak cross section of a transition metal's compound, BEB on Hartree–Fock's levels is off by 0.30 Å² (2.0%), but that is too few to judge. BEB on G₀W₀'s levels is off by 9.7%.", "The rates, and the cross sections away from the peak, aren't checked.", "On 23 measured first photoelectron bands of transition metals' compounds (mostly closed shells), G₀W₀ is off by a mean of 0.25 eV (2.6%) and at most 0.7 eV, which passes the limit of 5% that was set beforehand. Their deeper levels aren't checked.", "On 16 measured polarisabilities (of hydrides, halides, three metallocenes and OsO4), ωB97M-V is off by a mean of 0.31 Å³ (3.6%), which passes the limit of 6% that was set beforehand, as do its trends. It had no case like this one, so this counts as unchecked."], "vertical_ionisation_energy_eV": {"ωB97M-V": 8.2, "PBE0-D3(BJ)": 8.26, "r²SCAN-D4": 8.24, "B2GP-PLYP-D3(BJ)": 8.14, "CCSD(T)": 8.16}, "Hartree–Fock_orbitals_[binding_eV,kinetic_eV,electrons]": [[9.4, 32.2, 1], [9.5, 39.6, 1, "moved to the ionisation energy"], [11.7, 20.8, 2], [12.7, 17.1, 2], [17.8, 79.4, 4], [18.6, 82.5, 2], [41.8, 104.8, 2], [47.9, 47.3, 2], [50.8, 47.8, 3], [51.6, 45.5, 1], [88.6, 35.9, 2], [715.3, 1013.4, 2]], "BEB_cross_section_Å²": {"10 eV": 0.212, "12 eV": 0.581, "15 eV": 1.58, "20 eV": 3.08, "30 eV": 5.07, "50 eV": 6.43, "70 eV": 6.72, "100 eV": 6.54, "200 eV": 5.28, "500 eV": 3.18, "1000 eV": 1.95}, "its_peak": {"eV": 72, "Å²": 6.72}, "BEB_rate_coefficient_for_Maxwellian_electrons_m³_per_s": {"kT = 2 eV": {"value": 3.3e-16, "with_the_methods'_highest_and_lowest_ionisation_energies": [3.2e-16, 3.3e-16]}, "kT = 3 eV": {"value": 2.2e-15, "with_the_methods'_highest_and_lowest_ionisation_energies": [2.1e-15, 2.2e-15]}, "kT = 5 eV": {"value": 1.2e-14, "with_the_methods'_highest_and_lowest_ionisation_energies": [1.2e-14, 1.2e-14]}, "kT = 10 eV": {"value": 5.3e-14, "with_the_methods'_highest_and_lowest_ionisation_energies": [5.3e-14, 5.4e-14]}}, "on_G₀W₀'s_levels": {"G₀W₀_levels_[binding_eV,kinetic_eV,electrons,make-up]": [[7.9, 38.6, 1, "98% Ta 5d"], [8.5, 31.6, 1, "73% Ta 5d, 24% Ta 6s"], [11.0, 22.4, 1, "69% H 1s, 23% Ta 5d"], [11.2, 23.7, 1, "66% H 1s, 24% Ta 5d"], [11.9, 17.7, 1, "60% H 1s, 24% Ta 6s"], [12.2, 18.3, 1, "57% H 1s, 24% Ta 6s"], [15.8, 79.5, 4, "91% F 2p"], [16.5, 83.0, 2, "88% F 2p"], [36.3, 107.8, 2, "88% F 2s"], [44.3, 47.0, 2, "99% Ta 5p", "DFT's"], [46.0, 46.6, 4, "96% Ta 5p", "DFT's"], [79.7, 36.4, 2, "98% Ta 5s", "DFT's"], [674.1, 1012.9, 2, "100% F 1s", "DFT's"]], "BEB_cross_section_Å²": {"8 eV": 0.0077, "10 eV": 0.367, "12 eV": 0.873, "15 eV": 2.04, "20 eV": 3.8, "30 eV": 5.92, "50 eV": 7.34, "70 eV": 7.61, "100 eV": 7.36, "200 eV": 5.9, "500 eV": 3.53, "1000 eV": 2.16}, "its_peak": {"eV": 70, "Å²": 7.61}, "BEB_rate_coefficient_for_Maxwellian_electrons_m³_per_s": {"kT = 2 eV": 4.8e-16, "kT = 3 eV": 2.9e-15, "kT = 5 eV": 1.5e-14, "kT = 10 eV": 6.4e-14}, "agreement": "Its first level, at 7.92 eV, is 4% below ωB97M-V's vertical ionisation energy without its spin–orbit shift. Its peak is 13% above that on Hartree–Fock's levels, and its rate at kT = 3 eV is 35% above theirs."}, "in_ωB97M-V": {"dipole_moment_D": 0.29, "mean_polarisability_Å³": 7.61}, "atoms_in_ωB97X-D3(BJ)_Å": "Ta 0.000 0.000 0.000; H 0.356 -1.754 0.082; H -1.635 0.461 -0.570; F 1.263 1.276 0.478", "run_times": ["ωB97X-D3(BJ) relaxations of a neutral species, with its vibrations, and its single points in four functionals and with spin–orbit coupling, and its ions at that structure, its Hartree–Fock orbitals and its dipole in small fields, in PySCF (4 atoms): 527 s on 4 vCPUs (AMD EPYC).", "ωB97X-D3(BJ) single points of a neutral and its cation, with the neutral's Hartree–Fock orbitals and G0W0 levels, in PySCF (4 atoms): 13 s on 4 vCPUs (Intel Xeon)."]}